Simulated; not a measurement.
{"formula": "Ga5As3S3", "space_group": "Pmm2", "property": "piezoelectric response", "method": {"name": "r²SCAN, from the Berry phases and stresses of strained cells, the Born charges and the vibrations at Γ, at 0 K", "program": "dft", "known_error": "In our tests of r²SCAN on three crystals like wurtzite, d₃₃ was 2 to 20% from the measured one, and a soft crystal's coefficients, or those whose electrons' and atoms' parts largely cancel, can be much further off."}, "notes": ["The coefficients are the independent ones of one domain, in Voigt's notation, with x along a and y in the plane of a and b. e is for a held strain, and d for a free crystal. Both change sign in the inverted crystal.", "The remaining notes are on the crystal's structure and ground state.", "The gap in r²SCAN is typically 20 to 30% too narrow, by our tests."], "caution": "Some of these results are doubtful; see the notes after them.", "structure": {"cell": {"a": 3.884, "b": 11.606, "c": 5.577}, "sites": [["Ga", "1a", 0, 0, 0], ["Ga", "2g", 0, 0.3454, 0.0274], ["Ga", "2h", 0.5, 0.1748, 0.5042], ["As", "1c", 0.5, 0, 0.2597], ["As", "2g", 0, 0.1767, 0.7627], ["S", "1b", 0, 0.5, 0.7964], ["S", "2h", 0.5, 0.3401, 0.2738]], "relaxed_in": "r²SCAN", "starting_structure": "a calculated one, made by putting other elements into a structure from the Materials Project or the Crystallography Open Database and relaxing it with the learned potential PET-OMat"}, "values": {"largest_longitudinal_e_C_per_m2": 0.3, "largest_longitudinal_d_pC_per_N": 3.3, "largest_shear_d_pC_per_N": 7.1, "size_of_hydrostatic_d_pC_per_N": 0.6, "largest_longitudinal_g_mV_m_per_N": 30.4, "largest_thickness_coupling_k2_percent": 0.7, "largest_shear_thickness_coupling_k2_percent": 1.9, "largest_clamped_film_e31f_C_per_m2": 0.25, "largest_harvesting_figure_GPa": 0.58, "e_C_per_m2": {"e15": -0.31, "e24": -0.15, "e31": -0.18, "e32": 0.06, "e33": 0.01}, "d_pC_per_N": {"d15": -7.1, "d24": -5.3, "d31": -1.7, "d32": 0.6, "d33": 0.5}, "elastic_constants_GPa": {"C11": 123, "C12": 11.1, "C13": 32.7, "C22": 113, "C23": 31.4, "C33": 77.4, "C44": 28.9, "C55": 43.0, "C66": 15.2}}, "ground_state": {"method": "r²SCAN", "program": "dft", "energy_above_hull_meV_per_atom": 20, "magnetic_order": "none"}, "notes_on_the_results": {"notes": ["The longitudinal e is largest in size along (x, y, z) = (0.82, 0.00, 0.57), at −0.30 C/m². Of that, −0.81 comes from the electrons with the atoms held, and +0.51 from the atoms' shifts, to which the vibration at 276 cm⁻¹ (51% Ga and 49% As, by kinetic energy) gives +0.30.", "A plate's most nearly longitudinal thickness vibration has a coupling k² of up to 0.7%, with the plate's normal along (x, y, z) = (0.77, 0.00, 0.64). Along it, the static permittivity with the cell held is 11.8, and the stiffness against stretching is 114 GPa. A shear thickness vibration's k² is up to 1.9%, with the normal along a. Its motion is along (x, y, z) = (0.00, 0.00, 1.00), with an e of 0.31 C/m² in size and a stiffness at zero field of 43.0 GPa. The static permittivity along that normal is 12.7.", "In a film that its substrate holds in the plane, the transverse coefficient e₃₁,f, which is the charge on its faces for a stretch in the plane, is up to 0.25 C/m² in size, with the film's normal along (x, y, z) = (0.80, 0.00, 0.59). With that normal, e₃₁,f is +0.25 C/m² for a stretch along (x, y, z) = (−0.59, 0.00, 0.80), against +0.10 for one across that. Of the +0.25, +0.57 comes from the electrons with the atoms held, and −0.32 from the atoms' shifts, which follow the vibration at 276 cm⁻¹ (51% Ga and 49% As, by kinetic energy). The harvesting figure e₃₁,f²/ε is up to 0.58 GPa, with the normal along (x, y, z) = (0.80, 0.00, 0.61), where the film's relative permittivity is 12.0.", "In size, the largest longitudinal d is 3.3 pC/N, along (x, y, z) = (0.83, 0.00, 0.56). The largest voltage coefficient g of a plate with electrodes on its faces, which is d over the free crystal's permittivity, both along its normal, is 30.4 mV m/N, along (x, y, z) = (0.81, 0.00, 0.58). The largest shear coefficient of any cut is 7.1 pC/N in size, with the field along a, and the shear in a plane that contains the field. The hydrostatic coefficient, which is the polarisation that an equal pressure on all sides gives, is 0.6 pC/N in size. For a field along the polar axis, in whichever sense gives the larger result, the least of the three principal strain coefficients is −0.6 pC/N. That is no further from zero than its error of 0.8 pC/N, so its sign isn't settled.", "The electrons' and the atoms' parts largely cancel, so e and the figures that follow from it are rough."]}, "run_times": {"this_property": ["r²SCAN DFPT Γ-point phonons, permittivity and Born charges with their ground state (11 atoms, 100 k-points, further k-points of its own for the field's response): 2.2 min on 16 vCPUs (Intel Xeon).", "r²SCAN single point with Berry-phase polarisation, 7 runs (11 atoms, 162 k-points): 27 to 50 s each on 4 vCPUs (AMD EPYC), summing to 5.0 min.", "Together these used 55 vCPU-minutes."]}}